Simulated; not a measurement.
{"formula": "Ba8AgAu2P", "space_group": "P2/m", "property": "Mössbauer parameters", "of": {"nucleus": "197Au"}, "method": {"name": "r²SCAN", "program": "dft", "known_error": "Those of linear gold(I) were 11 to 38% too small, and those of square-planar gold(III) up to 1.9 mm/s off, most of all where the measured one is near zero. These runs use the DFT code's usual PAW data, as the ground state did."}, "notes": ["The hyperfine field rests on the calculated magnetic order, leaves out its orbital and dipolar parts, which can be as large, and isn't given as a value. It has hardly been tested at this nucleus, and may be several times off.", "Spin–orbit coupling is left out, which can move the gradients at and beside Au. In our tests it moved some heavy elements' by next to nothing, and Bi's in Bi₂Se₃ by over half.", "The gradients are those of the magnetic state, whose order, uneven filling of the orbitals or slight distortion can give a site a gradient or an asymmetry that the structure's symmetry forbids.", "The line was fitted to shifts from −1.47 to +2.45 mm/s, so one outside that range may be further off."], "caution": "The crystal's structure or ground state is in some doubt; see the notes after the results.", "values": {"sites": {"Au": {"isomer_shift_mm_per_s": null, "quadrupole_splitting_mm_per_s": -0.83, "Vzz_1e21_V_per_m2": -7.08, "asymmetry": 0.8, "Vzz_axis": "towards a neighbouring Ba", "contact_hyperfine_field_T": null}}}, "structure": {"cell": {"a": 7.737, "b": 9.569, "c": 7.96, "beta": 90.68}, "sites": [["Ba", "2m", 0.2806, 0, 0.3296], ["Ba", "2n", 0.2689, 0.5, 0.306], ["Ba", "4o", 0.2221, 0.262, 0.8203], ["Ag", "1a", 0, 0, 0], ["Au", "2l", 0.5, 0.2565, 0.5], ["P", "1b", 0, 0.5, 0]], "relaxed_in": "r²SCAN", "starting_structure": "a calculated one from the Alexandria database"}, "ground_state": {"method": "r²SCAN", "program": "dft", "energy_above_hull_meV_per_atom": 35, "magnetic_order": "ferromagnetic", "kind_of_order_is_decided_in_this_method": false}, "notes_on_the_results": {"notes": ["The parameters are for atoms at rest. Velocities are for the γ ray of 77.3 keV. The splitting has the sign of eQVzz, for the ground level's tabulated quadrupole moment Q of +547 mb (Stone, IAEA, INDC(NDS)-0833, 2021).", "At Au the isomer shift comes out as +8.41 mm/s.", "At Au the calculation gives a contact hyperfine field of −15.3 T, counted as positive along the crystal's net spin moment.", "The isomer shift is against a source in Pt, from the density at the nucleus by a straight line that is fitted to the measured shifts of 12 sites. It misses those by nearly a fifth of their range, so the shift isn't given as a value.", "The remaining notes are on the crystal's structure and ground state.", "The magnetic order is undecided, since no order with opposed spins was tried. DFT often gives a metal weak moments that the real one lacks, so this one's may not be real."]}, "run_times": {"this_property": ["r²SCAN single point with electric field gradients (12 atoms, 336 k-points, spin-polarised): 19 min on 16 vCPUs (Intel Xeon).", "r²SCAN single point with electric field gradients on a coarser k-mesh as a check (12 atoms, 150 k-points, spin-polarised): 3.0 min on 16 vCPUs (Intel Xeon).", "Together these used 5.9 vCPU-hours."]}}